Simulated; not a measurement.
{"formula": "LaPdCuGe2", "space_group": "I-4m2", "property": "Bader charges", "method": {"name": "r²SCAN, with Bader's analysis of the density", "program": "our DFT code", "known_error": "In our tests on over 100 crystals, our DFT code's and VASP's mean charges of an element differed by 0.01 e in the median, and by about 0.3 e at most, in perchlorates, where our DFT code's match a calculation with all the electrons."}, "notes": ["A Bader charge is not an oxidation state: in a salt it's usually smaller, and in an alloy it also counts how the atoms share the space.", "Our own script averages the atoms' charges, and gives any maximum of the density on a bond between two like atoms of a non-metal or metalloid to those atoms.", "Electrons between the atoms, as in an electride, count as an atom's unless the density has a maximum there."], "values": {"mean_charges_e": {"La": 1.57, "Pd": -0.68, "Cu": -0.1, "Ge": -0.4}, "mean_basin_volumes_Å3": {"La": 21.6, "Pd": 19.6, "Cu": 14.6, "Ge": 19.2}}, "structure": {"cell": {"a": 4.303, "c": 10.182}, "sites": [["La", "2a", 0, 0, 0], ["Pd", "2c", 0, 0.5, 0.25], ["Cu", "2d", 0, 0.5, 0.75], ["Ge", "4e", 0, 0, 0.3756]], "relaxed_in": "r²SCAN", "starting_structure": "a calculated one from the Alexandria database"}, "ground_state": {"method": "r²SCAN", "program": "our DFT code", "energy_above_hull_meV_per_atom": 2, "magnetic_order": "none"}, "run_times": {"this_property": ["Our DFT code, r²SCAN single point with Bader charges (5 atoms, 972 k-points): 26 s on 4 vCPUs (AMD EPYC)."]}}